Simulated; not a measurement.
{"formula": "Rb2LiGaSb2", "space_group": "Ibam", "property": "electric field gradients and quadrupole couplings", "method": {"name": "r²SCAN+rVV10", "program": "dft", "known_error": "In our tests on 74 crystals, 83 quadrupole couplings of various elements lay typically 10% from the measured ones, and within 25% four times in five, though small ones can be far off."}, "notes": ["The gradients are for atoms at rest. Vzz is the tensor's principal value of largest size. A coupling is the size of eQVzz/h, for the isotope's tabulated quadrupole moment Q (Stone, IAEA, INDC(NDS)-0833, 2021).", "Spin–orbit coupling is left out, which can move the gradients at and beside Sb. In our tests it moved some heavy elements' by next to nothing, and Bi's in Bi₂Se₃ by over half.", "The remaining notes are on the crystal's structure and ground state.", "Without spin–orbit coupling, a narrow gap in r²SCAN+rVV10 of a compound of Sb, Te, Hg or Tl can be too wide as well as too narrow.", "With spin–orbit coupling a gap in r²SCAN+rVV10 is usually too narrow, so it needn't be nearer the real one than the gap without."], "caution": "Some of these results are doubtful; see the notes after them.", "values": {"sites": {"Rb": {"Vzz_1e21_V_per_m2": -1.81, "asymmetry": 0.39, "isotope": "87Rb", "quadrupole_coupling_size_MHz": 5.86, "highest_NQR_line_MHz": 3.0}, "Li": {"Vzz_1e21_V_per_m2": 0.085, "asymmetry": 0.87, "isotope": "7Li", "quadrupole_coupling_size_MHz": 0.082, "highest_NQR_line_MHz": 0.046}, "Ga": {"Vzz_1e21_V_per_m2": 0.96, "asymmetry": 0.19, "isotope": "69Ga", "quadrupole_coupling_size_MHz": 3.96, "highest_NQR_line_MHz": 1.99}, "Sb": {"Vzz_1e21_V_per_m2": -21.9, "asymmetry": 0.21, "Vzz_axis": "at 89° to its shortest bond (to Ga)", "isotope": "121Sb", "quadrupole_coupling_size_MHz": 287, "highest_NQR_line_MHz": 85.4}}}, "structure": {"cell": {"a": 6.837, "b": 16.216, "c": 6.882}, "sites": [["Rb", "8j", 0.2354, 0.1696, 0], ["Li", "4a", 0, 0, 0.25], ["Ga", "4b", 0.5, 0, 0.25], ["Sb", "8j", 0.2253, 0.409, 0]], "relaxed_in": "r²SCAN+rVV10", "starting_structure": "a calculated one from the Alexandria database"}, "ground_state": {"method": "r²SCAN+rVV10", "program": "dft", "energy_above_hull_meV_per_atom": 0, "magnetic_order": "none"}, "notes_on_the_results": {"notes": ["By Löwdin's projections, Sb's p orbital along the axis of Vzz holds 1.65 electrons, and the two across it 1.27 each on average. These counts move charge from anions to cations, so they compare only between sites with like neighbours, and to about 0.03 electron. In our tests such counts followed large changes of a gradient, but not always those of about 10%.", "Where the asymmetry is near 1, Vzz's sign and axis say little."]}, "run_times": {"this_property": ["r²SCAN+rVV10 single point with electric field gradients (12 atoms, 120 k-points): 27 s on 4 vCPUs (Intel Xeon).", "r²SCAN+rVV10 single point (12 atoms, 120 k-points): 39 s on 4 vCPUs (Intel Xeon).", "Together these used 4.4 vCPU-minutes."]}}